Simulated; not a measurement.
{"formula": "Fr2LiGdBr6", "space_group": "Fm-3m", "property": "electric field gradients and quadrupole couplings", "method": {"name": "r²SCAN+rVV10", "program": "dft", "known_error": "In our tests on 74 crystals, none a known magnet or with a U, 83 quadrupole couplings lay typically 10% from the measured ones, but small ones can be far off, and in four salts with nearly degenerate d orbitals Fe's Mössbauer splittings were mostly 1.6 to 3 times too large."}, "notes": ["The gradients are for atoms at rest. Vzz is the tensor's principal value of largest size. A coupling is the size of eQVzz/h, for the isotope's tabulated quadrupole moment Q (Stone, IAEA, INDC(NDS)-0833, 2021).", "Spin–orbit coupling is left out, which can move the gradients at and beside Gd. In our tests it moved some heavy elements' by next to nothing, and Bi's in Bi₂Se₃ by over half.", "The gradients are those of the magnetic state, whose order, uneven filling of the orbitals or slight distortion can give a site a gradient or an asymmetry that the structure's symmetry forbids. Where it makes a site's atoms differ, the largest is given. An NQR line leaves out the hyperfine field of that order, which would split it.", "The remaining notes are on the crystal's structure and ground state.", "Nearly all the compounds of Fr from which the hull is built are copies of like elements' compounds, so a missing competing phase is likelier than usual.", "The gap of a halide in r²SCAN+rVV10 is typically 25 to 35% too narrow, by our tests.", "With spin–orbit coupling a gap in r²SCAN+rVV10 is usually too narrow, so it needn't be nearer the real one than the gap without.", "r²SCAN+rVV10 can choose the wrong magnetic order, or give one to a crystal that really has none."], "caution": "The crystal's structure or ground state is in some doubt; see the notes after the results.", "structure": {"cell": {"a": 11.064}, "sites": [["Fr", "8c", 0.25, 0.25, 0.25], ["Li", "4a", 0, 0, 0], ["Gd", "4b", 0.5, 0.5, 0.5], ["Br", "24e", 0.2465, 0, 0]], "relaxed_in": "r²SCAN+rVV10", "starting_structure": "a guess, made by putting other elements into another crystal's structure, with its cell estimated from like compounds, by learned potentials and a fit to DFT's volumes"}, "values": {"sites": {"Fr": {"Vzz_1e21_V_per_m2": 0.0}, "Li": {"Vzz_1e21_V_per_m2": 0.0}, "Gd": {"Vzz_1e21_V_per_m2": 0.0}, "Br": {"Vzz_1e21_V_per_m2": 9.41, "asymmetry": 0.0, "Vzz_axis": "along ⟨100⟩ (along its bonds to Gd and Li)", "isotope": "79Br", "quadrupole_coupling_size_MHz": 70.3, "highest_NQR_line_MHz": 35.1}}}, "ground_state": {"method": "r²SCAN+rVV10", "program": "dft", "energy_above_hull_meV_per_atom": 0, "magnetic_order": "ferromagnetic", "kind_of_order_is_decided_in_this_method": false}, "notes_on_the_results": {"notes": ["Among the atoms of Br, Vzz lies along 3 different directions.", "By Löwdin's projections, Br's p orbital along the axis of Vzz holds 1.79 electrons, and the two across it 1.89 each on average. These counts move charge from anions to cations, so they compare only between sites with like neighbours, and to about 0.03 electron. In our tests an imbalance of under 0.2 electron followed the gradient poorly.", "The remaining notes are on the crystal's structure and ground state.", "The magnetic order is undecided, since the lowest states are too close to rank with confidence. The spins lie 7.8 Å or more apart and hardly couple, so they would be paramagnetic at all but the lowest temperatures."]}, "run_times": {"this_property": ["r²SCAN+rVV10 single point with electric field gradients (10 atoms, 128 k-points, spin-polarised): 1.9 min on 4 vCPUs (Intel Xeon).", "r²SCAN+rVV10 single point (10 atoms, 128 k-points, spin-polarised): 54 s on 4 vCPUs (AMD EPYC).", "Together these used 11 vCPU-minutes."]}}